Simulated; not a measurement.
{"formula": "Li2VF6", "space_group": "P4_2/mnm", "property": "lattice thermal conductivity", "of": {"temperature_K": 600}, "method": {"name": "the phonons' Boltzmann equation with three-phonon, four-phonon and isotope scattering but none by spins, and wave-like tunnelling between branches, on forces from r²SCAN+U", "program": "The DFT code, phono3py 4.13 and FourPhonon 1.3, with our own scripts for the force constants", "known_error": "In our tests near 300 K, some in PBEsol, crystals that were too anharmonic for this method or had imaginary modes came out at 0.3 to 4 times the measured value."}, "notes": ["The crystal is taken as perfectly ordered, and any mixing of its elements on one kind of site, as in a solid solution, would usually lower the conductivity, and greatly if their masses differ widely.", "The forces are those of the ferromagnetic state that was calculated, at 0 K. Heat that the spins carry is left out, and so is their scattering of phonons. That scattering would lower the lattice's part, above all where the spins are disordered. In our test at 300 K, MnF₂, MnO and MnTe, and NiO and Fe₂O₃ with a U, came out at 0.7 to 1.4 times their measured conductivities, but Cr₂O₃ at 3.4 times.", "An element's sites are numbered in the order in which the structure lists them.", "Wavevectors q are in the reciprocal axes of the conventional cell.", "The remaining notes are on the crystal's structure and ground state.", "In our tests on five chlorides and bromides, the gap in r²SCAN with a U was up to 1.5 eV too narrow. We have tested no fluoride, whose gap may be several eV too narrow.", "r²SCAN+U can choose the wrong magnetic order, or give one to a crystal that really has none.", "A U can give moments to a compound with one d electron that really has none, as it does the metal SrVO₃, and VO₂, whose ions really pair."], "caution": "Some of these results are doubtful; see the notes after them.", "structure": {"cell": {"a": 4.566, "c": 8.921}, "sites": [["Li", "4e", 0, 0, 0.3321], ["V", "2a", 0, 0, 0], ["F", "4f", 0.2809, 0.2809, 0], ["F", "8j", 0.305, 0.305, 0.3453]], "relaxed_in": "r²SCAN+U (U = 1 eV on V)", "starting_structure": "a calculated one from the Materials Project"}, "values": {"conductivity_W_per_m_K": null}, "ground_state": {"method": "r²SCAN+U", "program": "dft", "energy_above_hull_meV_per_atom": 0, "magnetic_order": "ferromagnetic", "kind_of_order_is_decided_in_this_method": false}, "notes_on_the_results": {"notes": ["The conductivity isn't settled, since at 600 K the calculated widths of its phonons are on average 16.9% of their frequencies, counting none as over 100%, and we trust this perturbation theory only up to 8%. Without four-phonon scattering, whose calculated rates are unsure once they are so high, the mean width would be 9.0%. The fitted force constants give no imaginary phonon.", "The solution itself came to 1.66 W/(m K), as a mean over directions. That and the figures below may be far off, and count as no values. In our tests, crystals that were too anharmonic mostly came out at 0.4 to 0.9 times their measured conductivities, but CuI at 4 times. The force constants were fitted to the forces in 66 randomly displaced supercells, with Born charges found by perturbation theory with PBEsol+U, on the crystal as relaxed in that, with a U of 2.4 eV on V.", "By direction, the solution came to 1.72 W/(m K) in the plane of a and b, and 1.54 along c.", "The heat capacity is 3.78 MJ/(m³ K). In displacements as large as classical thermal motion's, the cubic forces are 28% of the harmonic ones. The strongest bonds set that figure, which says little of a loosely held atom. Over all the modes, most of which carry little heat, the phonons' widths are on average 16.9% of their frequencies, and would be 9.0% without four-phonon scattering. Four-phonon collisions make 23% of the scattering of those that carry the heat.", "Half of the heat is carried by phonons below 84 cm⁻¹, and nine tenths below 464, in a spectrum that reaches 712. Half is carried by free paths of over 2.2 nm, in modes that hold 1.7% of the heat capacity. Half is carried by phonons that are faster than 2.8 km/s, and half by those that live longer than 0.80 ps. These medians follow whichever modes still carry the heat, so more scattering can raise them.", "By frequency, in steps of 100 cm⁻¹ from zero, the shares of the heat are 61, 21, 5, 2, 2, 2 and 6%. By branch, counted from the lowest at each wavevector, the first 6 carry 26, 16, 15, 5, 3 and 4%, and the other 48 together 31%.", "These are the 8 modes with the largest shares of the heat on this mesh of 405 wavevectors, each with its number of equivalent wavevectors, its frequency, speed and lifetime, and their joint share: branch 1 at q = (1/9, 0, 0), ×4, 27 cm⁻¹, 3.3 km/s, 7.5 ps, 3.5%; branch 1 at q = (1/9, 0, 1/5), ×8, 35 cm⁻¹, 3.2 km/s, 4.4 ps, 3.2%; branch 3 at q = (1/9, 0, 0), ×4, 42 cm⁻¹, 5.0 km/s, 2.9 ps, 3.2%; branch 3 at q = (1/9, 0, 1/5), ×8, 59 cm⁻¹, 5.0 km/s, 1.6 ps, 2.8%; branch 1 at q = (1/9, 1/9, 0), ×4, 30 cm⁻¹, 2.7 km/s, 7.4 ps, 2.0%; branch 3 at q = (0, 0, 1/5), ×2, 42 cm⁻¹, 5.5 km/s, 3.3 ps, 2.0%; branch 1 at q = (0, 0, 1/5), ×2, 25 cm⁻¹, 3.3 km/s, 8.8 ps, 1.9%; branch 2 at q = (0, 0, 1/5), ×2, 25 cm⁻¹, 3.3 km/s, 8.8 ps, 1.9%. The modes nearest Γ also stand for the longer waves that the mesh misses, so their shares, and those of the lowest frequencies, depend on the mesh. The four-phonon rates are sampled at random, so the lifetime and share of a mode that is scattered mostly that way can be far off.", "It would be 21% higher without four-phonon scattering, the same with one isotope of each element, and the same by relaxation times, which treat every collision as resisting the flow. Tunnelling between modes gives 43% of it, or 0.71 W/(m K), which is left out of the shares of the heat above. Our own correction for the longest sound waves, which phono3py's mesh samples poorly, gives 7% of the conductivity. In grains of 100 nm, whose walls scatter every phonon, it is 1.60 W/(m K), or 96% as much. That includes 0.72 W/(m K) of tunnelling, which was calculated again with the walls' scattering added to the modes' widths. Of the heat in those grains, tunnelling aside, half is carried below 89 cm⁻¹ and nine tenths below 481, and the lowest three branches carry 54%. With tunnelling, the conductivity within such a grain is 1.66 W/(m K) along a, 1.66 along b and 1.48 along c. Tunnelling isn't calculated again for the mean values without four-phonon scattering and with one isotope of each element, but is held at 0.71 W/(m K).", "By the fitted force constants, the lowest optical mode at Γ is 67 cm⁻¹, moving the atoms mostly perpendicular to c, with 100% of its kinetic energy on F (59% on F2 and 41% on F1); and the lowest mode of the waves that double the cell, at Z, is 60 cm⁻¹, moving the atoms mostly perpendicular to c, with 63% of its kinetic energy on F (40% on F2 and 23% on F1) and 29% on V. A mode can be low because its atoms are heavy, so these shares needn't show which atom is held most loosely.", "At 600 K its phonons are strongly damped. Heat then also shifts their frequencies, which is left out, and can change the value by a third or more.", "A separate calculation of its harmonic spectrum, by frozen waves, found no imaginary mode at its own wavevectors.", "The remaining notes are on the crystal's structure and ground state.", "The magnetic order is undecided, since the lowest states are too close to rank with confidence."]}, "run_times": {"this_property": ["Drawing of randomly displaced supercells: 2 s on 4 vCPUs (AMD EPYC).", "r²SCAN+U single point, 70 runs (spin-polarised): from 28 s (54 atoms, 12 k-points) to 3.6 min (90 atoms, 3×3×3 k-mesh) on 16 vCPUs (AMD EPYC), summing to 74 min.", "PBEsol+U single point, 5 runs (18 atoms, spin-polarised): from 7 s (36 k-points, light settings) to 21 s (192 k-points) on 4 vCPUs (AMD EPYC), summing to 55 s.", "PBEsol+U search for the lowest filling of the orbitals, 2 runs (18 atoms, 18 k-points, spin-polarised, light settings): 7 to 73 s each on 4 vCPUs (AMD EPYC).", "PBEsol+U relaxation (18 atoms, 75 k-points, spin-polarised, 5 steps): 15 s on 4 vCPUs (AMD EPYC).", "PBEsol+U single point with band energies (18 atoms, 192 k-points, bands at 58 k-points, spin-polarised): 10 s on 16 vCPUs (AMD EPYC).", "PBEsol+U single point with band energies (18 atoms, 192 k-points, bands at 15 k-points, spin-polarised): 16 s on 4 vCPUs (AMD EPYC).", "PBEsol+U DFPT permittivity and Born charges with their ground state (18 atoms, 72 k-points, further k-points of its own for the field's response, spin-polarised): 35 s on 16 vCPUs (AMD EPYC).", "phono3py and FourPhonon, phonon Boltzmann transport with three-phonon scattering and randomly sampled four-phonon processes, after a fit of force constants to given forces (18 atoms, 405 three-phonon q-points): 2.4 min on 16 vCPUs (AMD EPYC).", "Together these used 21 vCPU-hours."]}}